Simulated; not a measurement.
{"formula": "Ba2ZnBiSb", "space_group": "P2_1/m", "property": "refractive index and optical absorption", "method": {"name": "r²SCAN+rVV10 by independent particles, moved to HSE06's gap, without excitons, local fields, phonons or spin–orbit coupling", "program": "dft"}, "notes": ["The remaining notes are on the crystal's structure and ground state.", "Without spin–orbit coupling, the gap in r²SCAN+rVV10 of a compound of Pb, Bi or Po can be far wider than the real one, as it is in PbTe and Bi₂Te₃."], "caution": "Some of these results are doubtful; see the notes after them.", "structure": {"cell": {"a": 7.284, "b": 5.01, "c": 10.053, "beta": 93.26}, "sites": [["Ba", "2e", 0.179, 0.25, 0.3644], ["Ba", "2e", 0.2552, 0.25, 0.9011], ["Zn", "2e", 0.5235, 0.25, 0.6392], ["Bi", "2e", 0.6884, 0.25, 0.3856], ["Sb", "2e", 0.7527, 0.25, 0.8615]], "relaxed_in": "r²SCAN+rVV10", "starting_structure": "a calculated one from the Alexandria database"}, "values": {"refractive_index_at_589_nm": null, "onset_of_direct_absorption_at_1_per_μm_eV": null}, "ground_state": {"method": "r²SCAN+rVV10", "program": "dft", "energy_above_hull_meV_per_atom": 39, "magnetic_order": "none"}, "notes_on_the_results": {"notes": ["The unshifted direct gap is under 0.15 eV. The dipoles grow as one over that gap, and a shift doesn't shrink them, so the absorption near the edge can be far too high. So none of the figures in these notes is given as a value.", "Optical spectrum by independent particles, in the DFT code with r²SCAN+rVV10, without excitons, local fields, phonons or spin–orbit coupling. Every transition is moved up by 0.17 eV, which makes the least direct gap 0.32 eV, as in HSE06. The band gap in HSE06 is 0.28 eV, and without phonons nothing is absorbed between the two.", "The transition across r²SCAN+rVV10's least direct gap, at Γ, is forbidden or nearly so: its Kane energy 2|p|²/m is under 0.01 eV. The first one at that point whose mean Kane energy is 1 eV or more lies 0.77 eV higher.", "Averaged over polarisations, absorption reaches 1 per μm (10⁴ cm⁻¹) at 0.47 eV, which is 0.20 eV above the band gap of 0.28 eV, and 10 per μm at 1.09 eV. At 589 nm (2.10 eV) it is 29 per μm.", "Some polarisation reaches 1 per μm at 0.34 eV, and at 0.98 eV all of them do, a spread of 0.64 eV. The first polarisation lies along b and the last along a, 90° apart. In between, the strongest absorption falls back to 1.7 per μm, at 0.52 eV.", "Up to 7 eV, the mean ε₂, smoothed by 0.1 eV, has peaks of 8.1 at 1.2 eV and 14 at 2.5 eV.", "With the ions held, the mean permittivity is 14.53 in the static limit, for a long-wave index of 3.81 and a birefringence of 0.934. At 589 nm the mean refractive index is 3.93 (3.52 along b, 4.03 nearly perpendicular to the bc plane and 4.21 at 3° from c), with a birefringence of 0.687. That photon's energy lies above the direct gap, so the index there is the real part of a complex one, and can change fast with the wavelength. The mean index doesn't rise from 656 nm to 486, where it is 3.93 and 3.51, so it has no Abbe number.", "Sunlight (AM1.5G) offers 69.0 mA/cm² above the band gap of 0.28 eV, of which a film 500 nm thick on a mirror, with no reflection at its front, absorbs 65.3. With only the radiative loss of a perfect absorber with that gap, the film's efficiency would be 3.9%.", "The shift exceeds the gap that it corrects, so the strength of the absorption near the edge is uncertain. With Bi, spin–orbit coupling could lower the edge by anything from almost nothing to about 1.2 eV, and no value from this spectrum is corrected for that. If p, d or f levels of Bi and Sb form a band edge, spin–orbit coupling mixes them, which can brighten a weak or forbidden transition, though not one that parity forbids, and can shrink the spread between polarisations.", "The remaining notes are on the crystal's structure and ground state.", "The crystal's relaxation moved far from the starting structure.", "Spin–orbit coupling takes the ground state's density of states at the Fermi level from 0.00 to 0.05 per eV per atom."], "on_the_method": {"known_error": "Our tests don't cover a spectrum that fails its checks."}}, "run_times": {"this_property": ["HSE06 single point with band energies, 3 runs (10 atoms, 48 k-points): from 46 s to 51 s (both of those: bands at 5 k-points) on 16 vCPUs (Intel Xeon), summing to 2.4 min.", "r²SCAN+rVV10 single point with independent-particle optics (10 atoms, 105 k-points, 145 bands, k·p interpolation between the k-points): 41 s on 16 vCPUs (Intel Xeon).", "r²SCAN+rVV10 single point with independent-particle optics (10 atoms, 105 k-points, 1 k-point for the optics, 35 empty bands): 26 s on 16 vCPUs (Intel Xeon).", "Together these used 57 vCPU-minutes."]}}